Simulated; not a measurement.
{"property": "binding of a point defect to a dislocation", "host": "GaAs", "host_structure": "zinc-blende", "dislocation": "perfect 60° dislocation", "burgers_vector": "1/2⟨110⟩, 4.01 Å long", "line": "⟨110⟩", "glide_plane": "{111}", "core": "As core", "form": "glide set, with a 5/7 ring and a single period (rings as seen along the line)", "defect": "Ga vacancy", "series": ["Substitutes for Ga, and its vacancy, at the perfect 60° dislocation (As core) in GaAs, by defect", "Ga vacancy at the dislocations of GaAs, by dislocation"], "definition": "The defect's energy in the perfect crystal less that at its best place found at the core, each over the same cell without it, so that a positive value means attraction. The defect is defined by the atoms added and removed, and may take any shape. The main value has the Fermi level at the middle of each method's own gap, and on each side the charge that HSE06 makes stable there, among those found. The cores' own bands keep their filling.", "cell": "A periodic cell of 576 atoms, 16.0 Å long along the line, has two straight dislocations of opposite sign. Each lies 20 Å from the nearest other, and the cell was strained to cancel its mean stress, except along the line. They were begun undissociated, and the cell is too small for widely split partials. The two cores are chemically unlike, and can carry opposite charges, which shifts each one's electrostatic potential. One dislocation takes the defect.", "method": "Plane-wave PAW DFT in our DFT code, at 0 K, with no vibrations or spin–orbit coupling. Every run has a cutoff of 330 eV (the middle of its fade, and below the program's default for many elements), with our DFT code's larger frozen core for As, and Gaussian smearing of 0.01 eV. r²SCAN relaxed the structures, at its own lattice. The values in HSE06 and a dielectric-dependent r²SCAN hybrid (8.6% exact exchange, which is 1/ε∞ in r²SCAN) are single points on those. Each supercell's energy follows our DFT code's search for lower electronic states, magnetic ones included. The reference is a perfect supercell of 576 atoms with the same length along the line. Forces are under 0.02 eV/Å, at the k-point (¼, ¼, ¼). Charged cells have Kumagai and Oba's correction, with r²SCAN's static permittivity (a mean of 13.7), and the two cells are aligned by the potential at the atoms farthest from the cores. A charge counts only where our own test finds its carriers bound to the defect, and not spread through the cell or along a core. A carrier that only a hybrid's own relaxation would trap is missed.", "search": "At the core the learned potential PET-MAD made 55 relaxations, from unlike sites and from random leaps. At each charge of the main search another learned potential relaxed 35 starts. In 160 more in all, a neighbour had filled the vacancy. DFT relaxed 36 structures: the lowest of those and some sites picked for their strain or bonding, and at other charges its own lowest and some with a bond opened. The perfect crystal was searched likewise, with 22 in DFT.", "known_errors": "This kind of calculation missed its small check against measurements. In Si, r²SCAN binds neutral O 44% and neutral B 90% more strongly than measured, and neutral Au 53% more weakly, though measurements average over sites. A weaker check of sites, mostly against images of nitride alloys, passed with 9 of 10: in eight cases in GaN, AlN and diamond (four from one experiment) r²SCAN puts the solute on the observed side of the core, as its size alone would, and in GaN it picks the dislocation that gathers more Al, but not the one that gathers more Mg. Binding energies in other hosts, and the charge levels, are unchecked. In 15 repeats, a cell with 1.8 times the atoms changed r²SCAN's binding by 0.025 eV (3%) on average, and by up to 0.08 eV (20%) for a charged dopant in GaAs. In 5, a longer line changed it by 0.016 eV (1%) on average. In 29 random cases, two searches from different seeds, one twice as wide and neither with exchanges of atoms, gave main values within 0.05 eV in 25. For a vacancy and an interstitial in SiC they differed by 0.6 and 0.7 eV (19 and 66%). In 6 cases the energy at some charge differed by over 0.1 eV, so the other charges and the levels are less sure. On 67 bindings in 14 semiconductors, r²SCAN in VASP differed by 0.024 eV (2%) on average, and at most by 0.18 eV (43%), for Cu in InP. That leaves out five in which VASP ended in another spin state, and those in which it gave no value. In 58 tests of r²SCAN, PBEsol and RPBE on small cells, these settings gave forces within 0.5% of those at 600 eV with the default cores.", "doubts": ["A charged defect's binding here includes the electrostatic potential of a charged line, which depends on the distance to the other core, and in a real crystal on its screening."], "charge": {"at_the_core": 1, "in_the_perfect_crystal": -2}, "binding_energy_eV": {"r²SCAN": 1.84, "HSE06": 2.14, "dielectric-dependent r²SCAN hybrid": 1.95}, "agreement": "All find attraction. They span 0.30 eV, or 15% of their mean size.", "by_charge": {"+3": {"r²SCAN at the core": "leaves holes in a band", "r²SCAN in the perfect crystal": "1 As at 2.26 Å from the defect's middle, 0.0 μB"}, "+2": {"r²SCAN at the core": "2 As + 1 Ga at 2.24–2.67 Å from the defect's middle, 1.0 μB, but not stable while the clean core is neutral, so the core itself may hold these carriers", "r²SCAN in the perfect crystal": "1 As + 3 Ga at 2.26–2.69 Å from the defect's middle, 1.0 μB, and metastable, as freeing carriers to a band gains 0.21 eV"}, "+1": {"r²SCAN at the core": "2 As + 1 Ga at 2.24–2.68 Å from the defect's middle, 0.0 μB", "r²SCAN in the perfect crystal": "2 Ga + 1 As at 2.00–2.32 Å from the defect's middle, 0.0 μB", "binding_eV": {"r²SCAN": 2.6, "HSE06": 2.64}}, "0": {"r²SCAN at the core": "2 As + 2 Ga at 2.03–2.64 Å from the defect's middle, 1.0 μB", "r²SCAN in the perfect crystal": "4 As at 2.26–2.29 Å from the defect's middle, 3.0 μB", "binding_eV": {"r²SCAN": 2.22}}, "−1": {"r²SCAN at the core": "2 As + 1 Ga at 2.15–2.24 Å from the defect's middle, 0.0 μB", "r²SCAN in the perfect crystal": "4 As at 2.21–2.26 Å from the defect's middle, 0.0 μB", "binding_eV": {"r²SCAN": 2.04, "HSE06": 2.31}}, "−2": {"r²SCAN at the core": "4 As at 2.00–2.47 Å from the defect's middle, 1.0 μB, and metastable, as freeing carriers to a band gains 0.30 eV", "r²SCAN in the perfect crystal": "4 As at 2.17–2.35 Å from the defect's middle, 1.0 μB"}, "−3": {"r²SCAN at the core": "4 As at 2.02–2.44 Å from the defect's middle, 0.0 μB, and metastable, as freeing carriers to a band gains 0.19 eV", "r²SCAN in the perfect crystal": "4 As at 2.18 Å from the defect's middle, 0.0 μB"}}, "charge_levels": {"about": "Transitions between the charges that count, in eV above the perfect crystal's valence edge, so with no shallow, hydrogen-like ones. HSE06 has only the charges that r²SCAN makes stable, or nearly so, in or near its gap, at the core or in the crystal. The core's are given only within the window in which the clean core stays neutral, as judged by the clean array's bands and by opening or forming a bond to trap two carriers, with like trials of one. Here it's narrowed by a deeper trap, which separate runs found by relaxing a guest's charged form without the guest.", "r²SCAN": {"crystal's_gap": 0.96, "in_the_perfect_crystal": {"+1/−1": 0.19, "−1/−2": 0.3, "−2/−3": 0.53}, "window": [0.16, 0.72], "at_the_core": {"+1/−1": 0.47}, "binding_eV_with_the_Fermi_level_at_the_window's_ends": [2.6, 1.43]}, "HSE06": {"crystal's_gap": 1.36, "in_the_perfect_crystal": {"+3/+1": 0.19, "+1/−2": 0.51, "−2/−3": 0.71}, "window": [0.39, 1.08], "at_the_core": {"+1/−1": 0.73}, "binding_eV_with_the_Fermi_level_at_the_window's_ends": [2.64, 1.26]}}, "by_place": {"about": "r²SCAN's binding at each unlike place that it relaxed, with the charge −3 there and in the perfect crystal. It leaves out 5 where the defect didn't hold that charge or the other dislocation changed, which may be lower.", "columns": ["x from the core's middle (Å)", "y", "the clean site's volume (% over the crystal's)", "nearest atoms", "binding (eV)"], "rows": [[-2.4, 0.6, -1.8, "4 As at 2.02–2.44 Å from the defect's middle", 0.77], [0.8, 3.8, 10.9, "4 As at 2.18–2.65 Å from the defect's middle", 0.65], [-2.3, 0.6, -1.8, "4 As at 1.92–2.54 Å from the defect's middle", 0.57], [-8.6, 10.6, 0.2, "4 As at 2.17–2.20 Å from the defect's middle", 0.0, "between the dislocations"]]}, "structures_in_r²SCAN": {"about": "Of the main states. Atoms are given in Å from the middle of the defect, with z along the line, and at the core y normal to {111}. The crystal's nearest neighbours are 2.45 Å apart.", "clean_core": {"period_ang": 4.01, "in_8.02_ang_of_line": {"rings_of_3_4_5_or_7_atoms": {"5": 2, "7": 6}, "atoms_without_their_four_usual_neighbours": {"As bonded to 1 As and 2 Ga": 2, "As bonded to 1 As and 3 Ga": 2}}, "shortest_and_longest_bonds_ang": {"Ga–As": [2.38, 2.63], "As–As": [2.46, 2.46]}, "least_and_greatest_bond_angle_deg": [83, 137]}, "at_the_core": {"ang_from_the_core's_middle": 0.6, "side": "level with its middle", "nearest_atoms": "2 As + 1 Ga at 2.24–2.68 Å from the defect's middle", "moment_added_to_the_cell_muB": 0.0, "charge_correction_eV": 0.06, "atoms": ["As 0.57 -2.16 0.08", "As -1.79 0.01 -1.39", "Ga 2.34 1.00 -0.83", "Ga -2.91 0.93 0.53", "As -2.05 -0.04 2.64", "As 3.30 0.09 1.25", "As -1.59 -3.26 0.31", "As 1.45 3.30 -1.03", "Ga -2.63 -2.25 -1.64", "Ga 2.02 0.93 3.13", "As 0.01 -0.02 3.99", "As -0.01 0.02 -4.05", "As 1.58 -3.22 -1.95", "As 1.61 -3.28 1.99", "As -2.33 3.38 0.75", "Ga 0.16 4.10 0.93", "Ga -2.63 -2.40 2.41", "As 3.26 0.08 -2.84"]}, "in_the_perfect_crystal": {"nearest_atoms": "4 As at 2.17–2.35 Å from the defect's middle", "ang_off_its_site": 0.0, "host_atoms_that_moved_over_0.3_bonds": 0, "moment_added_to_the_cell_muB": 1.0, "charge_correction_eV": 0.22, "atoms": ["As -2.04 -0.75 0.03", "As 0.03 2.18 0.04", "As 1.05 -0.74 -1.77", "As 1.10 -0.78 1.93", "Ga -1.08 3.20 -1.88", "Ga -3.39 -0.05 -1.88", "Ga 0.07 -0.05 -3.90", "Ga -3.43 -0.05 1.89", "Ga -1.10 3.24 1.90", "Ga 3.35 -0.05 -2.03", "Ga 1.16 -3.15 -2.03", "Ga -2.34 -3.15 -0.01", "Ga 2.19 3.25 -0.01", "Ga 1.13 -3.22 1.96", "Ga 3.42 0.01 1.96", "Ga -0.01 0.00 3.96"]}}, "run_times": ["r²SCAN relaxation of the host alone in the dipole's cell, with a search for lower electronic states, in our DFT code (576 atoms): 45 s on one H200.", "a search of a defect's sites and shapes, with the learned potential PET-MAD, 2 runs (576 atoms): 206 to 282 s each on 16 vCPUs (AMD EPYC).", "r²SCAN relaxation of the defect in the dipole's cell, with a search for lower electronic states, in our DFT code, 36 runs (575 atoms): 49 to 145 s each on one H100.", "relaxations with a learned potential, and not DFT, 24 runs (575 atoms): 4 to 19 s each on one shared H100.", "HSE06 single point of the defect in the dipole's cell, with a search for lower electronic states, in our DFT code, 4 runs (575 atoms): 100 to 109 s each on one H100.", "HSE06 single point of the host alone in the dipole's cell, with a search for lower electronic states, in our DFT code (576 atoms): 92 s on one H200.", "r²SCAN relaxation of carriers that the clean core traps, in the dipole's cell, with a search for lower electronic states, in our DFT code (576 atoms): 54 s on one H200.", "r²SCAN relaxation of carriers that the clean core traps, in the dipole's cell, with a search for lower electronic states, in our DFT code, 7 runs (576 atoms): 51 to 119 s each on one H100.", "dielectric-dependent r²SCAN hybrid single point of the defect in the dipole's cell, with a search for lower electronic states, in our DFT code (575 atoms): 128 s on one H100.", "dielectric-dependent r²SCAN hybrid single point of the host alone in the dipole's cell, with a search for lower electronic states, in our DFT code (576 atoms): 111 s on one H200.", "r²SCAN relaxation of the host alone in the perfect supercell, with a search for lower electronic states, in our DFT code (576 atoms): 41 s on one H100.", "r²SCAN relaxation of the defect in the perfect supercell, with a search for lower electronic states, in our DFT code, 22 runs (575 atoms): 47 to 569 s each on one H100.", "HSE06 single point of the defect in the perfect supercell, with a search for lower electronic states, in our DFT code, 6 runs (575 atoms): 97 to 391 s each on one H100.", "HSE06 single point of the host alone in the perfect supercell, with a search for lower electronic states, in our DFT code (576 atoms): 87 s on one H200.", "dielectric-dependent r²SCAN hybrid single point of the defect in the perfect supercell, with a search for lower electronic states, in our DFT code (575 atoms): 150 s on one H100.", "dielectric-dependent r²SCAN hybrid single point of the host alone in the perfect supercell, with a search for lower electronic states, in our DFT code (576 atoms): 114 s on one H200."]}